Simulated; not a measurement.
{"formula": "Lu3TaO7", "space_group": "Cmcm", "property": "orbital make-up of the electronic states", "method": {"name": "r²SCAN, with Löwdin's projections of the states", "program": "our DFT code", "known_error": "In our tests on 61 crystals, our DFT code and VASP agreed within 0.05 eV on a centre and 1 point on a share nine times in ten, but another choice of orbitals often changes a share by 10 to 60% of itself, and typically moves a centre by 0.1 eV, or by 0.3 for an early metal's d and 0.7 for a metal's p."}, "notes": ["Our DFT code projects the states on free atoms' orbitals, made orthogonal by Löwdin's method, and our own script averages over energy, so counts and shares are approximate.", "A shell's centre is the mean energy of the middle 80% of its filled states, over all its element's atoms, and its marks are the means around their 10% and 90% points. Its count includes its share of the bonds, so a formally empty shell has one too.", "What a shell has below the lowest energy that is counted, as in the 2s bands of N, O and F, is left out, so its count can be short.", "Energies are from the valence-band top, and states are counted down to −12 eV. A shell may have gaps between its marks, so its centre is a mean and needn't be a level. Weight in a distant band can pull a mark far out, and the centre too.", "The shares of the highest filled and the lowest empty state are means over any states that are degenerate with them. Those within 0.3 eV can differ, since a flatter band nearby can outweigh that state.", "The rest of the states lies in shells that aren't named, such as most elements' outer s, or in no orbital, as between the atoms. Most metals' empty p shells aren't projected on, so their neighbours' counts and shares take in part of that weight.", "The d shell of Lu is wide enough to take in part of the neighbours' states, so its weight in the filled states can be too high.", "r²SCAN puts Lu's filled 4f levels too high, so their centre is too shallow, and their share of the highest filled states can be too high.", "These states are calculated without spin–orbit coupling, which would split Lu 4f and Ta 5d.", "The remaining notes are on the crystal's structure and ground state.", "In a wide-gap oxide of Ti, V, Nb, Ta, Mo or W, the gap in r²SCAN is typically 0 to 15% below the measured edge of absorption, by our tests."], "structure": {"cell": {"a": 10.368, "b": 7.22, "c": 7.358}, "sites": [["Lu", "4a", 0, 0, 0], ["Lu", "8g", 0.2305, 0.2848, 0.25], ["Ta", "4b", 0, 0.5, 0], ["O", "4c", 0, 0.414, 0.25], ["O", "8g", 0.1332, 0.0208, 0.25], ["O", "16h", 0.1306, 0.3053, 0.5372]], "relaxed_in": "r²SCAN", "starting_structure": "a calculated one from the Materials Project"}, "values": {"filled_shells": {"Lu 5d": {"electrons_per_atom": 1.1, "centre_eV": -2.87, "lower_mark_eV": -4.6, "upper_mark_eV": -1.1}, "Lu 4f": {"electrons_per_atom": 14.0, "centre_eV": -2.15, "lower_mark_eV": -2.8, "upper_mark_eV": -1.4}, "Ta 5d": {"electrons_per_atom": 2.3, "centre_eV": -4.37, "lower_mark_eV": -5.7, "upper_mark_eV": -2.2}, "O 2p": {"electrons_per_atom": 4.9, "centre_eV": -2.43, "lower_mark_eV": -4.6, "upper_mark_eV": -0.7}}, "shares_within_0.3_eV_of_the_valence_band_top_percent": {"O 2p": 81, "Lu 4f": 15, "Lu 5d": 2, "the rest": 2}, "shares_within_0.3_eV_of_the_conduction_band_bottom_percent": {"Ta 5d": 73, "O 2p": 18, "Lu 5d": 6, "the rest": 2}, "shares_of_the_highest_filled_state_percent": {"O 2p": 85, "Lu 4f": 12, "Lu 5d": 1, "the rest": 2}, "shares_of_the_lowest_empty_state_percent": {"Ta 5d": 75, "O 2p": 18, "Lu 5d": 6, "the rest": 1}}, "ground_state": {"method": "r²SCAN", "program": "our DFT code", "energy_above_hull_meV_per_atom": 47, "magnetic_order": "none"}, "notes_on_the_results": {"notes": ["The remaining notes are on the crystal's structure and ground state.", "Another structure of this formula, one built by analogy with a form of Er₃TaO₇, in space group P-1, lies 38 meV per atom below the crystal."]}, "run_times": {"this_property": ["Our DFT code, r²SCAN single point with density of states (22 atoms, 100 k-points, 800-point k-mesh for the density of states): 72 s on 16 vCPUs (AMD EPYC)."]}}